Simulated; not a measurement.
{"formula": "Sr2MgIr4Ga3", "space_group": "P-4m2", "property": "orbital make-up of the electronic states", "method": {"name": "r²SCAN, with Löwdin's projections of the states", "program": "our DFT code", "known_error": "In our tests on 61 crystals, our DFT code and VASP agreed within 0.05 eV on a centre and 1 point on a share nine times in ten, but another choice of orbitals often changes a share by 10 to 60% of itself, and typically moves a centre by 0.1 eV, or by 0.3 for an early metal's d and 0.7 for a metal's p."}, "notes": ["Our DFT code projects the states on free atoms' orbitals, made orthogonal by Löwdin's method, and our own script averages over energy, so counts and shares are approximate.", "A shell's centre is the mean energy of the middle 80% of its filled states, over all its element's atoms, and its marks are the means around their 10% and 90% points. Its count includes its share of the bonds, so a formally empty shell has one too.", "Energies are from the Fermi level, and states are counted down to −12 eV, or −17 for Ga 4s and Ga 4p. A shell may have gaps between its marks, so its centre is a mean and needn't be a level. Weight in a distant band can pull a mark far out, and the centre too.", "Densities of states are of both spins, and are converged to about 5%, except beside narrow peaks and in dips. Those at the Fermi level are averaged over about 0.1 eV, so beside a steep edge they take in its tail.", "The rest of the states lies in shells that aren't named, such as most elements' outer s, or in no orbital, as between the atoms. Most metals' empty p shells aren't projected on, so their neighbours' counts and shares take in part of that weight.", "The empty d shell of Sr is projected on for the shares, and not for the counts.", "The d shell of Sr is wide enough to take in part of the neighbours' states, so its weight at the Fermi level can be too high.", "These states are calculated without spin–orbit coupling, which would split Ir 5d."], "values": {"filled_shells": {"Ir 5d": {"electrons_per_atom": 8.4, "centre_eV": -2.05, "lower_mark_eV": -3.8, "upper_mark_eV": -0.9}, "Ga 4s": {"electrons_per_atom": 1.3, "centre_eV": -6.78, "lower_mark_eV": -8.2, "upper_mark_eV": -2.6}, "Ga 4p": {"electrons_per_atom": 2.3, "centre_eV": -3.07, "lower_mark_eV": -5.0, "upper_mark_eV": -0.9}}, "states_at_the_fermi_level_per_eV_per_atom": 0.29, "mean_states_per_eV_per_atom_in_ranges_from_the_fermi_level": {"−1.5 to 0 eV": 0.96, "−0.3 to 0 eV": 0.4, "0 to 0.3 eV": 0.27, "0 to 1.5 eV": 0.34}, "shares_at_the_fermi_level_percent": {"Ir 5d": 42, "Ga 4p": 29, "Sr 4d": 11, "Ga 4s": 5, "the rest": 13}, "states_at_the_fermi_level_per_eV_per_atom_of_its_element": {"Sr 4d": 0.16, "Ir 5d": 0.31, "Ga 4s": 0.048, "Ga 4p": 0.28}}, "structure": {"cell": {"a": 4.289, "c": 10.465}, "sites": [["Sr", "2g", 0, 0.5, 0.2589], ["Mg", "1a", 0, 0, 0], ["Ir", "1c", 0.5, 0.5, 0.5], ["Ir", "1d", 0, 0, 0.5], ["Ir", "2g", 0, 0.5, 0.8635], ["Ga", "1b", 0.5, 0.5, 0], ["Ga", "2g", 0, 0.5, 0.6221]], "relaxed_in": "r²SCAN", "starting_structure": "a calculated one from the Alexandria database"}, "ground_state": {"method": "r²SCAN", "program": "our DFT code", "energy_above_hull_meV_per_atom": 41, "magnetic_order": "none"}, "notes_on_the_results": {"notes": ["Within 1.5 eV of the Fermi level the density of states, per eV and atom and averaged over about 0.1 eV, is highest (2.78) at −1.40 eV. It stays above half of that from −1.53 to −1.23 eV, which reaches beyond those 1.5 eV. Within 1.5 eV of the Fermi level it is lowest (0.26) at +0.15 eV."]}, "run_times": {"this_property": ["Our DFT code, r²SCAN single point with density of states, 2 runs (10 atoms, 256 k-points, 1,575-point k-mesh for the density of states): 29 to 39 s each on 16 vCPUs.", "Of these, the runs added for the analysis of the shells (methods run: r²SCAN) used 10 vCPU-minutes.", "Of these, the runs added for the analysis of the Fermi level (methods run: r²SCAN) used 7.7 vCPU-minutes.", "A calculation may also rest on runs that weren't added for it."]}}